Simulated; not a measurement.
{"material": "AlN with B on 4.17% of the cation sites, as a (0001) film at +3% biaxial strain", "series": ["AlN with 2 B on cation sites, in a cell of 48 formula units, as a film: the strain changes", "AlN with n B on cation sites, in a cell of 48 formula units, as a film at +3% strain: the number n changes"], "method": "Plane-wave PAW DFT in our DFT code, with static nuclei, in a neutral periodic cell of 48 formula units, Al46B2N48. Structures were searched with the learned potential PET-MAD, which also proposed the steps, and relaxed on r²SCAN+rVV10's forces at the k-point (¼, ¼, ¼). Values in r²SCAN, PBEsol and LDA are each relaxed again in that functional, on its own lattice, and HSE06's are single points on the r²SCAN+rVV10 structures. Energies, gaps and charges are taken on four k-points that include Γ, after a search for lower electronic states, which also tries spin in the main method, and in the others if the gap is narrow. A gap is between the last filled and the first empty level there, a defect's included. The smooth cutoff is centred at 570 eV, or 510 eV in HSE06. The film is a bulk cell with no surfaces, whose plane is held at this strain from the same composition's stress-free wurtzite phase (positive is tensile). Its height is free. The cations are in one fixed quasi-random arrangement. Coordinations are Hoppe's effective ones, with their weighted bond lengths. The dopants' and vacancies' sites aren't searched again in the reversed state, so it can differ in energy. Uniform reversal is a climbing elastic band on which the columns of atoms along c are held in step. The atoms are otherwise free. A barrier is its top over the starting state. That top wasn't tested for a second unstable direction, so a lower way may lie beside it. The polarisation is half the charge that a reversal moves along c, by Berry phases. Those phases, and the images' and the reversed state's energies, are at (¼, ¼, ¼). The steepest slope is the field along c at which the band's own path would run downhill throughout. Nothing is relaxed in a field, so it only estimates the intrinsic coercive field. Real films switch by nuclei and moving walls, at lower fields. The free path holds no atoms, and its barrier depends on the cell's size. It was searched with PET-MAD, on which its way between the saddles rests. The other methods have only the saddle that is highest in the main one.", "known_errors": ["The checks against measurements give mean differences, for r²SCAN+rVV10 unless another method is named. Our marks were set beforehand. A value's is in brackets, and changes between compositions or stresses have to be within 50% of their size, with 80% going the right way.", "The polarisation, against the remanent one of AlScN, AlBN, AlYN, AlGdN, GaScN and ZnMgO films: 7% off on 15 values (mark 10%); the changes are 37% off; 6 of 6 go the right way. This met our marks.", "The steepest slope of a uniform reversal's energy against its polarisation, in stress-free cells, against alloy films' coercive fields: 4.0 times as large on 9 values (mark 50%). This missed our marks. In clamped AlScN it's 6 times. Films switch by nuclei and moving walls.", "That slope's relative changes, against those of coercive fields: the changes are 39% off; 12 of 14 go the right way. This met our marks.", "Barriers have no measured values. Other dopants weren't checked, nor the effects of vacancies.", "VASP's r²SCAN+rVV10 differs by 1% on 6 barriers (of 228 meV per formula unit on average).", "In undoped crystals, on 24 barriers (of 409 meV per formula unit on average), the differences from the RPA are 3% for r²SCAN+rVV10, 4% for r²SCAN, 8% for PBEsol, 4% for LDA and 2% for HSE06.", "The free path is searched twice, the second time harder, and the lower sound one is kept. ", "Our DFT code warns that the Berry phases' mesh is coarse, but 2×2×4 k-points changed 7 polarisations by 0.2% at most.", "Another quasi-random arrangement of the dopants changed 12 uniform barriers by 4% on average, and 19 meV per formula unit at most."], "starting_state": {"r²SCAN+rVV10": {"a_A": 3.175, "c_A": 4.849, "c_over_a": 1.527, "mean_u": 0.3896, "least_and_most_buckling_of_a_column_A": [0.51, 0.69], "volume_per_cation_site_A3": 21.17, "by_element": {"Al": {"coordination": 4.0, "bond_A": 1.914, "bader_charge_e": 2.5}, "B": {"coordination": 3.9, "bond_A": 1.685, "bader_charge_e": 2.15}, "N": {"coordination": 3.9, "bond_A": 1.897, "bader_charge_e": -2.48}}, "mean_stress_in_the_plane_GPa": 13.0}, "gap_eV": {"r²SCAN+rVV10": 4.31, "HSE06": 5.05}}, "uniform_reversal": {"by the layered hexagonal structure": {"motion": "Each buckled layer flattens, and buckles the other way.", "barrier_meV_per_formula_unit": {"r²SCAN+rVV10": 232.9, "r²SCAN": 239.6, "PBEsol": 206.1, "LDA": 207.3, "HSE06": 231.8}, "polarisation_uC_per_cm2": {"r²SCAN+rVV10": 123.2, "r²SCAN": 123.3, "PBEsol": 121.3, "LDA": 123.0}, "steepest_slope_as_a_field_there_and_back_MV_per_cm": {"r²SCAN+rVV10": [25.8, 25.9], "r²SCAN": [26.4, 26.3], "PBEsol": [22.9, 22.9], "LDA": [23.5, 23.5]}, "reversed_state's_energy_meV_per_formula_unit": {"r²SCAN+rVV10": 0.0, "r²SCAN": 0.0, "PBEsol": 0.0, "LDA": 0.0}, "r²SCAN+rVV10": {"anions'_mean_travel_against_the_cations_A": 1.07, "effective_charge_of_an_anion_over_that_travel_e": -3.04, "images": {"charge_switched_uC_per_cm2": [0.0, 8.5, 20.0, 35.8, 57.5, 87.0, 123.2, 160.1, 189.4, 210.7, 226.4, 238.0, 246.4], "energy_meV_per_formula_unit": [0.0, 14.2, 51.5, 104.0, 162.9, 213.4, 233.2, 212.7, 162.0, 103.8, 51.5, 14.1, 0.0], "largest_force_left_eV_per_A": 0.04}}, "top": {"r²SCAN+rVV10": {"a_A": 3.175, "c_A": 4.306, "c_over_a": 1.356, "mean_u": 0.5, "least_and_most_buckling_of_a_column_A": [0.0, 0.0], "volume_per_cation_site_A3": 18.8, "by_element": {"Al": {"coordination": 4.1, "bond_A": 1.89, "bader_charge_e": 2.53}, "B": {"coordination": 3.0, "bond_A": 1.547, "bader_charge_e": 2.27}, "N": {"coordination": 3.8, "bond_A": 1.853, "bader_charge_e": -2.52}}, "mean_stress_in_the_plane_GPa": -11.5}, "gap_eV": {"r²SCAN+rVV10": 3.85, "HSE06": 4.56}}}}, "lowest_free_path_found": {"search": "PET-MAD relaxed 10 paths, towards 1 reversed state. The one that was kept, by its r²SCAN+rVV10 top, began as the route by the layered hexagonal structure, taken by single columns. It has 22 high summits in PET-MAD, of which r²SCAN+rVV10 refined 1.", "barrier_meV_per_formula_unit": {"r²SCAN+rVV10": 75.1, "r²SCAN": 72.4, "PBEsol": 72.3, "LDA": 75.0, "HSE06": 72.6}, "r²SCAN+rVV10": {"barrier_eV_per_cell": 3.6, "barrier_over_the_lowest_uniform_one": 0.32, "columns_at_the_top": {"under a fifth of the way": 8, "on their way": 1, "over four fifths of the way": 15}}, "top": {"r²SCAN+rVV10": {"a_A": 3.175, "c_A": 4.893, "c_over_a": 1.541, "mean_u": 0.5334, "least_and_most_buckling_of_a_column_A": [-0.7, 0.7], "volume_per_cation_site_A3": 21.36, "by_element": {"Al": {"coordination": 3.9, "bond_A": 1.907, "bader_charge_e": 2.5}, "B": {"coordination": 3.9, "bond_A": 1.671, "bader_charge_e": 2.18}, "N": {"coordination": 3.9, "bond_A": 1.89, "bader_charge_e": -2.48}}, "mean_stress_in_the_plane_GPa": 11.2}, "gap_eV": {"r²SCAN+rVV10": 4.04, "HSE06": 4.77}}}, "changes": {"from": "AlN with B on 4.17% of the cation sites, as a (0001) film at 0% biaxial strain", "the barrier to uniform reversal by the layered hexagonal structure, in meV per formula unit": {"r²SCAN+rVV10": -193.4, "r²SCAN": -189.2, "PBEsol": -187.7, "LDA": -196.6, "HSE06": -190.3, "methods_agree_on_the_sign": "yes"}, "the barrier on the lowest free path found, in meV per formula unit": {"r²SCAN+rVV10": -12.6, "r²SCAN": -11.7, "PBEsol": -13.0, "LDA": -13.7, "HSE06": -12.0, "methods_agree_on_the_sign": "yes"}, "the polarisation that reverses by the layered hexagonal structure, in μC/cm²": {"r²SCAN+rVV10": -13.9, "r²SCAN": -13.5, "PBEsol": -14.6, "LDA": -15.2, "methods_agree_on_the_sign": "yes"}}, "r²SCAN+rVV10_structure_at_the_top_by_the_layered_hexagonal_structure": {"cell_A": [[9.525, 0.0, 0.0], [0.0, 10.998, 0.0], [0.0, 0.0, 8.613]], "fractional_positions": {"Al": "0.9978 0.9986 0.9748; 0.1663 0.2489 0.9743; 0.9975 0.1657 0.2257; 0.1673 0.4138 0.2249; 0.0058 0.9992 0.4700; 0.1707 0.2411 0.4707; 0.9996 0.1660 0.7191; 0.1672 0.4148 0.7199; 0.0004 0.5006 0.9757; 0.1663 0.7497 0.9775; 0.9942 0.6674 0.2248; 0.1708 0.9190 0.2163; 0.0025 0.5009 0.4691; 0.1723 0.7565 0.4673; 0.0021 0.6680 0.7200; 0.1702 0.9184 0.7284; 0.3346 0.9986 0.9735; 0.5007 0.2515 0.9749; 0.3359 0.1608 0.2159; 0.5035 0.4227 0.2248; 0.4965 0.2440 0.4700; 0.3336 0.1624 0.7294; 0.4993 0.4151 0.7199; 0.3334 0.4997 0.9757; 0.5039 0.7476 0.9658; 0.3409 0.6665 0.2242; 0.5017 0.9119 0.2153; 0.3335 0.4995 0.4692; 0.4983 0.7547 0.4795; 0.3321 0.6670 0.7207; 0.4961 0.9190 0.7290; 0.6679 0.9996 0.9741; 0.8328 0.2518 0.9749; 0.6665 0.1671 0.2256; 0.8293 0.4255 0.2241; 0.6591 0.0001 0.4706; 0.8327 0.2529 0.4699; 0.6667 0.1670 0.7192; 0.8337 0.4177 0.7205; 0.6664 0.5042 0.9654; 0.8298 0.7483 0.9664; 0.8277 0.9102 0.2275; 0.6641 0.5058 0.4789; 0.8292 0.7477 0.4785; 0.6654 0.6680 0.7214; 0.8337 0.9170 0.7173", "B": "0.3341 0.9989 0.4712; 0.6659 0.6678 0.2236", "N": "0.9982 0.9957 0.2277; 0.1685 0.2459 0.2262; 0.9980 0.1666 0.4702; 0.1687 0.4117 0.4723; 0.0010 0.9991 0.7172; 0.1681 0.2474 0.7189; 0.9989 0.1656 0.9746; 0.1661 0.4155 0.9725; 0.0020 0.5001 0.2246; 0.1678 0.7513 0.2259; 0.0018 0.6710 0.4671; 0.1926 0.9300 0.4717; 0.0011 0.5010 0.7202; 0.1673 0.7515 0.7189; 0.9990 0.6675 0.9777; 0.1624 0.9152 0.9730; 0.3373 0.9960 0.1980; 0.4999 0.2523 0.2261; 0.3347 0.1394 0.4708; 0.5001 0.4144 0.4687; 0.3335 0.9999 0.7468; 0.4978 0.2488 0.7188; 0.3343 0.1698 0.9745; 0.5022 0.4178 0.9761; 0.3326 0.4995 0.2223; 0.5256 0.7390 0.2251; 0.3349 0.6666 0.4676; 0.4744 0.9276 0.4697; 0.3335 0.5002 0.7226; 0.4947 0.7537 0.7203; 0.3345 0.6676 0.9773; 0.5053 0.9129 0.9746; 0.6651 0.0000 0.2272; 0.8313 0.2549 0.2225; 0.6674 0.1671 0.4725; 0.8315 0.4207 0.4687; 0.6655 0.9991 0.7175; 0.8339 0.2512 0.7223; 0.6665 0.1664 0.9722; 0.8319 0.4192 0.9759; 0.6653 0.5273 0.2240; 0.8074 0.7366 0.2231; 0.6626 0.6706 0.4968; 0.8322 0.9153 0.4689; 0.6657 0.4968 0.7203; 0.8376 0.7515 0.7218; 0.6665 0.6668 0.9480; 0.8327 0.9151 0.9759"}}, "run_times": ["one route's r²SCAN+rVV10 relaxations and elastic bands in our DFT code, with starts and steps from PET-MAD (96 atoms): 558 s on 8 vCPUs (AMD EPYC).", "a search for paths with PET-MAD, and its r²SCAN+rVV10 saddles in our DFT code, 2 runs (96 atoms): 2,493 to 5,332 s each on 16 vCPUs (AMD EPYC).", "r²SCAN+rVV10 single points in our DFT code, with a search for lower electronic states and Bader charges (96 atoms): 149 s on 16 vCPUs (AMD EPYC).", "the phases, bands and saddle relaxed again in r²SCAN, in our DFT code, with steps from PET-MAD (96 atoms): 470 s on 8 vCPUs (AMD EPYC).", "r²SCAN single points in our DFT code, with a search for lower electronic states (96 atoms): 33 s on 16 vCPUs (AMD EPYC).", "the phases, bands and saddle relaxed again in PBEsol, in our DFT code, with steps from PET-MAD (96 atoms): 365 s on 8 vCPUs (AMD EPYC).", "PBEsol single points in our DFT code, with a search for lower electronic states (96 atoms): 16 s on 16 vCPUs (AMD EPYC).", "the phases, bands and saddle relaxed again in LDA, in our DFT code, with steps from PET-MAD (96 atoms): 258 s on 8 vCPUs (AMD EPYC).", "LDA single points in our DFT code, with a search for lower electronic states (96 atoms): 25 s on 16 vCPUs (AMD EPYC).", "HSE06 single points in our DFT code, with a search for lower electronic states (96 atoms): 20 s on one H200.", "r²SCAN+rVV10 single points in our DFT code, with a search for lower electronic states and Berry phases (96 atoms): 60 s on 16 vCPUs (AMD EPYC).", "r²SCAN single points in our DFT code, with a search for lower electronic states and Berry phases (96 atoms): 115 s on 16 vCPUs (Intel Xeon).", "PBEsol single points in our DFT code, with a search for lower electronic states and Berry phases (96 atoms): 51 s on 16 vCPUs (AMD EPYC).", "LDA single points in our DFT code, with a search for lower electronic states and Berry phases (96 atoms): 48 s on 16 vCPUs (AMD EPYC)."]}